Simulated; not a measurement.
{"formula": "Y6PdZn", "space_group": "I4/mmm", "property": "magnetic moments under pressure", "method": {"name": "r²SCAN, from cells of slightly less and more volume with the shape and atoms relaxed, at 0 K", "program": "dft", "known_error": "In our tests of r²SCAN on three strongly magnetic metals, the net moment's fall with pressure was within 12% of the measured one in two of them, but three times too small in YFe₂, and in 29 crystals whose d ln m/d ln V was 1 or more, another meta-GGA found no magnetic order in half, and typically differed by a factor of two in the rest."}, "notes": ["The remaining notes are on the crystal's structure and ground state.", "r²SCAN can give a metal moments that are too large, or that the real one lacks, and can choose the wrong order."], "caution": "The crystal's structure or ground state is in some doubt; see the notes after the results.", "values": {"log_moment_slope_with_log_volume": -0.13, "hydrostatic_bulk_modulus_GPa": 51.2}, "structure": {"cell": {"a": 5.046, "c": 17.623}, "sites": [["Y", "4e", 0, 0, 0.2544], ["Y", "8g", 0, 0.5, 0.0976], ["Pd", "2a", 0, 0, 0], ["Zn", "2b", 0, 0, 0.5]], "relaxed_in": "r²SCAN", "starting_structure": "a calculated one from the Alexandria database"}, "ground_state": {"method": "r²SCAN", "program": "dft", "energy_above_hull_meV_per_atom": 74, "magnetic_order": "antiferromagnetic"}, "notes_on_the_results": {"notes": ["With 2% less and more volume (steps of 0.02 in ln V), and the shape and atoms relaxed, in the same magnetic order, the pressure changes by +1.06 and −0.99 GPa, which is a bulk modulus of 51.2 GPa. Each 1% of volume changes a by 0.30% and c by 0.40%.", "The integral of the spin density's size, which is 0.47 μB per atom, changes by +0.11% when squeezed and by −0.41% when stretched, so d ln m/d ln V is −0.13.", "The remaining notes are on the crystal's structure and ground state.", "In its magnetic order, a distortion strains the crystal by up to 0.2% and shifts atoms by up to 0.04 Å, which is averaged out in the structure that is given."]}, "run_times": {"this_property": ["r²SCAN relaxation in a fixed cell, 6 runs (32 atoms, 120 k-points, spin-polarised): from 4.2 min (3 steps) to 7.1 min (4 steps) on 16 vCPUs (AMD EPYC), summing to 31 min."]}}